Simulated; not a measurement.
{"formula": "Ga4SnS7", "space_group": "Pc", "property": "relaxed structure and ground state", "method": {"name": "RPBE", "program": "dft", "in_general": "The crystal is relaxed with density functional theory in a plane-wave PAW code, using RPBE, a GGA functional, with spin. DFT starts from a learned potential's guess (PET-MAD or PET-OMat) where that lies near the starting structure, and from the starting structure too where the guess goes far. A few collinear magnetic orders are tried wherever a moment survives, and the relaxation keeps the starting symmetry unless such an order lowers it. All this is at 0 K, for perfectly ordered crystals, without zero-point energy, spin–orbit coupling, a Hubbard U or long-range dispersion forces."}, "structure": {"cell": {"a": 7.518, "b": 6.64, "c": 12.938, "beta": 105.09}, "sites": [["Ga", "2a", 0, 0.0485, 0], ["Ga", "2a", 0.2422, 0.4312, 0.5021], ["Ga", "2a", 0.3569, 0.2428, 0.2338], ["Ga", "2a", 0.4929, 0.0624, -0.0025], ["Sn", "2a", 0.8265, 0.3495, 0.1836], ["S", "2a", 0.0832, 0.0635, 0.1867], ["S", "2a", 0.2122, 0.2366, 0.9282], ["S", "2a", 0.3664, 0.4329, 0.6816], ["S", "2a", 0.462, 0.2631, 0.4253], ["S", "2a", 0.5841, 0.0504, 0.1848], ["S", "2a", 0.7314, 0.2421, 0.96], ["S", "2a", 0.9627, 0.2745, 0.4366]], "relaxed_in": "RPBE", "starting_structure": "a measured one from the Crystallography Open Database", "before_relaxation": {"space_group": "Pc", "cell": {"a": 7.269, "b": 6.361, "c": 12.408, "beta": 106.56}, "sites": [["Ga", "2a", 0, 0.0627, 0], ["Ga", "2a", 0.2514, 0.4225, 0.5097], ["Ga", "2a", 0.3738, 0.2488, 0.2437], ["Ga", "2a", 0.5075, 0.0757, 0.0021], ["Sn", "2a", 0.8498, 0.3801, 0.1976], ["S", "2a", 0.0915, 0.0692, 0.1931], ["S", "2a", 0.2169, 0.2449, 0.9285], ["S", "2a", 0.368, 0.4135, 0.6951], ["S", "2a", 0.4828, 0.2634, 0.4391], ["S", "2a", 0.6094, 0.0647, 0.1948], ["S", "2a", 0.7327, 0.2652, 0.9536], ["S", "2a", 0.9613, 0.2716, 0.4375]]}}, "values": {"volume_Å3_per_atom": 25.98, "density_g_per_cm3": 3.31, "formation_energy_eV_per_atom": -0.621, "band_gap_eV": 2.12, "least_direct_gap_eV": 2.22, "magnetic_order": "none"}, "measured": ["Measured at an unlisted temperature: a = 7.269 Å, b = 6.361 Å, c = 12.408 Å and β = 106.56° (Luo et al., Chemistry of Materials, 2014; COD 4001920). The relaxed volume is 13.4% larger. In the measured cell, the relaxed fractional coordinates put every atom within 0.23 Å of its measured place."], "notes_on_the_results": {"notes": ["Relaxed Ga₄SnS₇: space group Pc, 24 atoms in the primitive cell, 25.98 Å³ per atom, 3.31 g/cm³", "Neighbours: Ga1, Ga2, Ga3 and Ga4 have 4 S at 2.26 to 2.41 Å [GaS₄ tetrahedron, angles 101 to 120°]. Sn has 4 S (2 at 2.70, 1 at 2.88 and 1 at 3.20 Å) [SnS₄, all to one side, with angles of 80 to 156°; 1 more S at 3.74 Å]. S1, S5 and S6 have 2 Ga at 2.31 to 2.35 Å (103 to 110° apart) and 1 Sn at 2.70 to 2.88 Å. S2 and S4 have 3 Ga at 2.34 to 2.41 Å. S3 has 2 Ga at 2.26 and 2.27 Å (106° apart). S7 has 2 Ga at 2.29 and 2.30 Å (106° apart) and 1 Sn at 3.20 Å. The shortest Ga–Sn distance is 3.55 Å and Ga–Ga 3.61 Å.", "Formation energy: −0.621 eV per atom, from α-Ga (space group Cmce), grey Sn (space group Fd-3m) and orthorhombic S₈ (space group Fddd).", "Magnetism: no moments survive from a start with parallel spins.", "Band gap (RPBE): 2.12 eV, indirect, from a point near k = (0.34, 0, −0.39) to Γ. The least direct gap is 2.22 eV, at Γ. Here k is in the reciprocal axes of the conventional cell."]}, "run_times": {"this_calculation": ["The learned potential PET-MAD, first guess at the structure, which DFT may not use (24 atoms): 11 s on 4 vCPUs (AMD EPYC).", "RPBE single point (24 atoms, 24 k-points, spin-polarised): 29 s on 4 vCPUs (AMD EPYC).", "RPBE single point (24 atoms, 72 k-points): 25 s on 16 vCPUs (AMD EPYC).", "RPBE relaxation (24 atoms, 24 k-points, 9 steps): 15 s on 16 vCPUs (AMD EPYC).", "RPBE single point with band energies, 2 runs (24 atoms, 18 k-points): 9 s (bands at 21 k-points) and 16 s (bands at 56 k-points) on 16 vCPUs (AMD EPYC).", "RPBE single point with band energies (24 atoms, 18 k-points, bands at 10 k-points): 20 s on 4 vCPUs (AMD EPYC).", "Together these used 21 vCPU-minutes."]}}